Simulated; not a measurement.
{"formula": "NiRhSn2", "space_group": "Pmc2_1", "property": "relaxed structure and formation energy", "method": {"name": "r²SCAN", "program": "dft", "known_error": "On alloys and other crystals with few anions or none in our tests, it missed measured formation enthalpies by 0.05 eV per atom and volumes by 1.5% on average. Its competing phases and elements may have used any of our builds. Put on one zero, their energies agreed within 0.13 meV per atom in nine of ten, but about one magnetic run in fifty ended in another state."}, "notes": ["A learned potential took the relaxation's first steps, and DFT finished it. No distortion of lower symmetry was looked for, except any that an order of spins or orbitals brings, so the crystal may be unstable against one.", "The values with spin–orbit coupling rest on a further run, with no atom moved. All the others leave it out.", "The hull is built from a list of measured and predicted phases of these elements, in the same method. Most of those were relaxed by a learned potential and then loosely by DFT, which in a few left the potential's cell as it was.", "In our tests the cohesive energies of 22 transition metals missed by 0.4 eV per atom on average, and a compound carries its elements' errors in proportion.", "The states at the Fermi level are averaged over about 0.1 eV.", "A label such as Sn1 counts that element's sites, in the structure's order.", "The formation energy is relative to ferromagnetic fcc Ni, fcc Rh and grey Sn.", "r²SCAN puts grey tin, the reference for Sn, about 0.1 eV per atom too far below white tin, the metal (against the real difference in Mehl et al., arXiv:2010.07168). So a metal's formation energy can be about 0.1 eV too high for each Sn atom, as our fit to measured intermetallics also finds, with a wide scatter. That changes its energy above the hull only where elemental Sn is a competing phase."], "structure": {"cell": {"a": 3.86, "b": 6.378, "c": 5.755}, "sites": [["Ni", "2a", 0, 0.047, 0], ["Rh", "2b", 0.5, 0.4555, 0.0163], ["Sn", "2a", 0, 0.3328, 0.3076], ["Sn", "2b", 0.5, 0.1516, 0.7104]], "relaxed_in": "r²SCAN", "before_relaxation": {"source": "a calculated one from the Open Quantum Materials Database", "space_group": "Pmc2_1", "cell": {"a": 3.77, "b": 6.353, "c": 6.014}, "sites": [["Ni", "2a", 0, 0.0587, 0], ["Rh", "2b", 0.5, 0.4434, 0.0175], ["Sn", "2a", 0, 0.3305, 0.3134], ["Sn", "2b", 0.5, 0.1525, 0.7052]]}}, "values": {"formation_energy_eV_per_atom": -0.313, "energy_above_hull_meV_per_atom": 46, "cohesive_energy_eV_per_atom": 4.47, "band_gap_eV": 0.0, "states_at_fermi_level_per_eV_per_atom": 0.37, "unenhanced_sommerfeld_coefficient_mJ_per_K2_per_mol_of_atoms": 0.87, "density_g_per_cm3": 9.35, "volume_Å3_per_atom": 17.71, "magnetic_order": "none", "formation_energy_with_spin_orbit_eV_per_atom": -0.309, "band_gap_with_spin_orbit_eV": 0.0, "states_at_fermi_level_with_spin_orbit_per_eV_per_atom": 0.37, "dimensions_of_bonding": 3, "is_polar": true, "nearest_neighbours_Å": {"Ni–Sn": 2.54, "Rh–Sn": 2.62}, "neighbours": {"Ni": "6 Sn at 2.54 to 2.66 Å, 2 Ni at 2.94 Å and 2 Rh at 3.24 Å", "Rh": "6 Sn at 2.62 to 2.74 Å, 2 Rh at 2.93 Å and 2 Ni at 3.24 Å", "Sn1": "2 Ni at 2.54 and 2.66 Å, 4 Rh (2 at 2.64 and 2 at 2.67 Å) and 2 Sn at 3.23 Å", "Sn2": "4 Ni (2 at 2.61 and 2 at 2.64 Å), 2 Rh at 2.62 and 2.74 Å and 2 Sn at 3.23 Å"}, "lowest_mixture_of_other_formulas": [{"formula": "Ni6Sn5", "space_group": "C2/c", "share_of_atoms": 0.458, "formation_energy_eV_per_atom": -0.226, "structure_is_from": "our own calculations"}, {"formula": "RhSn", "space_group": "Pnma", "share_of_atoms": 0.292, "formation_energy_eV_per_atom": -0.488, "structure_is_by_analogy": true}, {"formula": "Rh5Sn7", "space_group": "I4mm", "share_of_atoms": 0.25, "formation_energy_eV_per_atom": -0.453, "structure_is_by_analogy": true}], "energy_above_that_mixture_meV_per_atom": 46}, "notes_on_the_results": {"notes": ["Another structure of this formula, one from Alexandria in space group Pnnm, lies 26 meV per atom below the crystal. That structure has a formation energy of −0.339 eV per atom and 18.2 Å³ per atom, and is listed with 8 atoms in its primitive cell. On its own mesh of k-points, that structure's gap is zero in r²SCAN.", "The RhSn in the mixture lies 27 meV per atom below a measured form, which is in space group P2_13 (COD 1538742).", "No lower state came from starting with parallel or opposed spins."]}, "run_times": {"relaxation_and_ground_state": ["The learned potential PET-OMat, first guess at the structure, which DFT may not use (8 atoms): 18 s on 4 vCPUs (Intel Xeon).", "r²SCAN single point, 9 runs (8 atoms): from 13 s (224 k-points, light settings) to 51 s (224 k-points, spin-polarised, light settings) on 4 vCPUs (Intel Xeon), summing to 3.9 min.", "r²SCAN single point, 4 runs (16 atoms, spin-polarised, light settings): from 15 s (120 k-points) to 34 s (5×5×5 k-mesh) on 16 vCPUs (Intel Xeon), summing to 98 s.", "r²SCAN relaxation (8 atoms, 280 k-points, 7 steps): 18 s on 16 vCPUs (Intel Xeon).", "r²SCAN single point with band energies (8 atoms, 320 k-points, bands at 256 k-points): 10 s on 16 vCPUs (Intel Xeon).", "r²SCAN single point with density of states (8 atoms, 160 k-points, 1,280-point k-mesh for the density of states): 8 s on 16 vCPUs (Intel Xeon).", "r²SCAN+SOC single point with density of states (8 atoms, 160 k-points, 1,280-point k-mesh for the density of states): 49 s on 16 vCPUs (Intel Xeon).", "Together these used 66 vCPU-minutes."]}}